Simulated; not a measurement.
{"formula": "KNaNbOF5", "space_group": "Pna2_1", "property": "infrared spectrum", "method": {"name": "r²SCAN, from the harmonic vibrations at Γ and the Born charges", "program": "dft", "known_error": "In our tests of r²SCAN on 200 measured infrared and Raman lines of 41 crystals, half of the frequencies were within 1.6% and nine in ten within 7%, soft ones worst, but no intensity was compared with a measurement."}, "notes": ["By symmetry, the optical modes are 27A2, seen in Raman spectra alone; and 26A1 + 26B1 + 26B2, seen in both Raman and infrared spectra.", "Only a few kinds of bond are examined in naming a mode's motion, so it may also stretch others.", "The lines are at their harmonic, transverse frequencies. Stability away from Γ wasn't calculated. Intensities are areas, averaged over directions and for a mole of the formula as it's written. A relative one has the largest as 100, and is null where symmetry forbids the line. Brackets give the direction of the field that is absorbed. Only the main shares of the kinetic energy are given.", "The remaining notes are on the crystal's structure and ground state.", "In a wide-gap oxide of Ti, V, Nb, Ta, Mo or W, the gap in r²SCAN is typically 0 to 15% below the measured edge of absorption, by our tests."], "structure": {"cell": {"a": 11.837, "b": 5.884, "c": 8.143}, "sites": [["K", "4a", 0.0402, 0.0331, 0], ["Na", "4a", 0.1374, 0.5508, 0.246], ["Nb", "4a", 0.1519, 0.5412, 0.7394], ["O", "4a", 0.2209, 0.902, 0.199], ["F", "4a", 0.003, 0.2842, 0.2762], ["F", "4a", 0.0467, 0.285, 0.705], ["F", "4a", 0.126, 0.647, 0.5152], ["F", "4a", 0.1396, 0.4641, 0.9727], ["F", "4a", 0.2116, 0.837, 0.8019]], "relaxed_in": "r²SCAN", "starting_structure": "a measured one from the Crystallography Open Database"}, "values": {"infrared_active_lines": 78, "strongest_line_cm-1": 536, "its_intensity_km_per_mol": 474, "total_intensity_km_per_mol": 2594, "highest_polar_longitudinal_frequency_cm-1": 959, "lines": [{"frequency_cm-1": 45, "symmetry": "A2", "relative_intensity": null, "raman_active": true, "kinetic_energy": "F 40%, Nb 34%, K 18%"}, {"frequency_cm-1": 49, "symmetry": "A1 (∥ c)", "relative_intensity": 0, "raman_active": true, "kinetic_energy": "Nb 40%, F 31%"}, {"frequency_cm-1": 53, "symmetry": "B2 (∥ b)", "relative_intensity": 0, "raman_active": true, "kinetic_energy": "Nb 40%, F 34%"}, {"frequency_cm-1": 63, "symmetry": "B1 (∥ a)", "relative_intensity": 0, "raman_active": true, "kinetic_energy": "Nb 42%, F 40%"}, {"frequency_cm-1": 64, "symmetry": "A1 (∥ c)", "relative_intensity": 0, "raman_active": true, "kinetic_energy": "F 46%, Nb 35%"}, {"frequency_cm-1": 65, "symmetry": "A2", "relative_intensity": null, "raman_active": true, "kinetic_energy": "F 35%, Nb 35%"}, {"frequency_cm-1": 77, "symmetry": "B1 (∥ a)", "relative_intensity": 1, "raman_active": true, "kinetic_energy": "F 46%, Nb 38%"}, {"frequency_cm-1": 78, "symmetry": "A2", "relative_intensity": null, "raman_active": true, "kinetic_energy": "K 37%, F 36%, Nb 15%"}, {"frequency_cm-1": 80, "symmetry": "B2 (∥ b)", "relative_intensity": 0, "raman_active": true, "kinetic_energy": "F 48%, Nb 37%"}, {"frequency_cm-1": 86, "symmetry": "B1 (∥ a)", "relative_intensity": 0, "raman_active": true, "kinetic_energy": "F 72%"}, {"frequency_cm-1": 86, "symmetry": "A1 (∥ c)", "relative_intensity": 0, "raman_active": true, "kinetic_energy": "F 59%, K 32%"}, {"frequency_cm-1": 86, "symmetry": "A2", "relative_intensity": null, "raman_active": true, "kinetic_energy": "F 77%, Nb 17%"}, {"frequency_cm-1": 91, "symmetry": "B2 (∥ b)", "relative_intensity": 0, "raman_active": true, "kinetic_energy": "F 68%, K 29%"}, {"frequency_cm-1": 91, "symmetry": "A1 (∥ c)", "relative_intensity": 0, "raman_active": true, "kinetic_energy": "F 58%, K 27%"}, {"frequency_cm-1": 92, "symmetry": "B1 (∥ a)", "relative_intensity": 2, "raman_active": true, "kinetic_energy": "F 47%, K 23%, O 22%"}, {"frequency_cm-1": 98, "symmetry": "B2 (∥ b)", "relative_intensity": 0, "raman_active": true, "kinetic_energy": "F 54%, K 34%"}, {"frequency_cm-1": 102, "symmetry": "A2", "relative_intensity": null, "raman_active": true, "kinetic_energy": "F 51%, Nb 28%"}, {"frequency_cm-1": 104, "symmetry": "B2 (∥ b)", "relative_intensity": 4, "raman_active": true, "kinetic_energy": "F 51%, K 23%, O 20%"}, {"frequency_cm-1": 106, "symmetry": "A1 (∥ c)", "relative_intensity": 0, "raman_active": true, "kinetic_energy": "F 75%"}, {"frequency_cm-1": 110, "symmetry": "B1 (∥ a)", "relative_intensity": 2, "raman_active": true, "kinetic_energy": "F 71%, O 18%"}, {"frequency_cm-1": 114, "symmetry": "A2", "relative_intensity": null, "raman_active": true, "kinetic_energy": "K 53%, F 27%"}, {"frequency_cm-1": 118, "symmetry": "A1 (∥ c)", "relative_intensity": 3, "raman_active": true, "kinetic_energy": "K 60%, F 24%"}, {"frequency_cm-1": 119, "symmetry": "B1 (∥ a)", "relative_intensity": 4, "raman_active": true, "kinetic_energy": "K 67%, F 23%"}, {"frequency_cm-1": 124, "symmetry": "A2", "relative_intensity": null, "raman_active": true, "kinetic_energy": "F 56%, O 18%"}, {"frequency_cm-1": 127, "symmetry": "A2", "relative_intensity": null, "raman_active": true, "kinetic_energy": "K 73%, F 24%"}, {"frequency_cm-1": 131, "symmetry": "A1 (∥ c)", "relative_intensity": 0, "raman_active": true, "kinetic_energy": "K 70%, F 24%"}, {"frequency_cm-1": 134, "symmetry": "A2", "relative_intensity": null, "raman_active": true, "kinetic_energy": "F 51%, K 40%"}, {"frequency_cm-1": 134, "symmetry": "A1 (∥ c)", "relative_intensity": 1, "raman_active": true, "kinetic_energy": "K 49%, F 33%"}, {"frequency_cm-1": 135, "symmetry": "B2 (∥ b)", "relative_intensity": 0, "raman_active": true, "kinetic_energy": "K 59%, F 24%"}, {"frequency_cm-1": 136, "symmetry": "B1 (∥ a)", "relative_intensity": 0, "raman_active": true, "kinetic_energy": "K 67%, F 17%"}, {"frequency_cm-1": 140, "symmetry": "A2", "relative_intensity": null, "raman_active": true, "kinetic_energy": "F 55%, K 20%, Na 16%"}, {"frequency_cm-1": 145, "symmetry": "B2 (∥ b)", "relative_intensity": 2, "raman_active": true, "kinetic_energy": "F 64%, K 22%"}, {"frequency_cm-1": 146, "symmetry": "B1 (∥ a)", "relative_intensity": 1, "raman_active": true, "kinetic_energy": "F 51%, K 28%"}, {"frequency_cm-1": 148, "symmetry": "B2 (∥ b)", "relative_intensity": 9, "raman_active": true, "kinetic_energy": "K 49%, F 39%"}, {"frequency_cm-1": 157, "symmetry": "B1 (∥ a)", "relative_intensity": 5, "raman_active": true, "kinetic_energy": "F 72%"}, {"frequency_cm-1": 159, "symmetry": "A1 (∥ c)", "relative_intensity": 0, "raman_active": true, "kinetic_energy": "F 67%"}, {"frequency_cm-1": 164, "symmetry": "B2 (∥ b)", "relative_intensity": 0, "raman_active": true, "kinetic_energy": "F 71%"}, {"frequency_cm-1": 165, "symmetry": "B1 (∥ a)", "relative_intensity": 2, "raman_active": true, "kinetic_energy": "K 39%, F 39%"}, {"frequency_cm-1": 165, "symmetry": "A2", "relative_intensity": null, "raman_active": true, "kinetic_energy": "F 67%"}, {"frequency_cm-1": 169, "symmetry": "A1 (∥ c)", "relative_intensity": 3, "raman_active": true, "kinetic_energy": "F 67%, Na 18%"}, {"frequency_cm-1": 172, "symmetry": "A1 (∥ c)", "relative_intensity": 0, "raman_active": true, "kinetic_energy": "F 62%, Na 29%"}, {"frequency_cm-1": 175, "symmetry": "B2 (∥ b)", "relative_intensity": 1, "raman_active": true, "kinetic_energy": "K 37%, F 36%, Na 19%"}, {"frequency_cm-1": 177, "symmetry": "B1 (∥ a)", "relative_intensity": 0, "raman_active": true, "kinetic_energy": "F 52%, Na 29%"}, {"frequency_cm-1": 185, "symmetry": "A2", "relative_intensity": null, "raman_active": true, "kinetic_energy": "F 66%, Na 23%"}, {"frequency_cm-1": 187, "symmetry": "B2 (∥ b)", "relative_intensity": 0, "raman_active": true, "kinetic_energy": "F 82%"}, {"frequency_cm-1": 196, "symmetry": "B1 (∥ a)", "relative_intensity": 0, "raman_active": true, "kinetic_energy": "Na 47%, F 41%"}, {"frequency_cm-1": 199, "symmetry": "B2 (∥ b)", "relative_intensity": 0, "raman_active": true, "kinetic_energy": "Na 48%, F 36%"}, {"frequency_cm-1": 201, "symmetry": "A2", "relative_intensity": null, "raman_active": true, "kinetic_energy": "F 51%, Na 40%"}, {"frequency_cm-1": 204, "symmetry": "B1 (∥ a)", "relative_intensity": 0, "raman_active": true, "kinetic_energy": "F 61%, Na 28%"}, {"frequency_cm-1": 204, "symmetry": "A1 (∥ c)", "relative_intensity": 0, "raman_active": true, "kinetic_energy": "Na 49%, F 39%"}, {"frequency_cm-1": 209, "symmetry": "A1 (∥ c)", "relative_intensity": 35, "raman_active": true, "kinetic_energy": "Na 46%, F 44%"}, {"frequency_cm-1": 210, "symmetry": "A2", "relative_intensity": null, "raman_active": true, "kinetic_energy": "Na 64%, F 25%"}, {"frequency_cm-1": 220, "symmetry": "B2 (∥ b)", "relative_intensity": 0, "raman_active": true, "kinetic_energy": "Na 52%, F 32%"}, {"frequency_cm-1": 222, "symmetry": "B2 (∥ b)", "relative_intensity": 1, "raman_active": true, "kinetic_energy": "Na 60%, F 31%"}, {"frequency_cm-1": 235, "symmetry": "A2", "relative_intensity": null, "raman_active": true, "kinetic_energy": "F 47%, Na 45%"}, {"frequency_cm-1": 238, "symmetry": "B1 (∥ a)", "relative_intensity": 11, "raman_active": true, "kinetic_energy": "Na 55%, F 40%"}, {"frequency_cm-1": 242, "symmetry": "A1 (∥ c)", "relative_intensity": 0, "raman_active": true, "kinetic_energy": "Na 48%, F 46%"}, {"frequency_cm-1": 251, "symmetry": "B2 (∥ b)", "relative_intensity": 1, "raman_active": true, "kinetic_energy": "F 57%, O 19%, Nb 16%"}, {"frequency_cm-1": 251, "symmetry": "A1 (∥ c)", "relative_intensity": 8, "raman_active": true, "kinetic_energy": "F 47%, Nb 20%, Na 16%"}, {"frequency_cm-1": 254, "symmetry": "B1 (∥ a)", "relative_intensity": 13, "raman_active": true, "kinetic_energy": "F 67%, O 19%"}, {"frequency_cm-1": 257, "symmetry": "A2", "relative_intensity": null, "raman_active": true, "kinetic_energy": "F 56%, Na 25%"}, {"frequency_cm-1": 261, "symmetry": "A1 (∥ c)", "relative_intensity": 0, "raman_active": true, "kinetic_energy": "F 73%"}, {"frequency_cm-1": 267, "symmetry": "B2 (∥ b)", "relative_intensity": 13, "raman_active": true, "kinetic_energy": "F 54%, O 27%, Na 16%"}, {"frequency_cm-1": 270, "symmetry": "A2", "relative_intensity": null, "raman_active": true, "kinetic_energy": "F 77%"}, {"frequency_cm-1": 271, "symmetry": "A1 (∥ c)", "relative_intensity": 0, "raman_active": true, "kinetic_energy": "F 47%, O 22%, Nb 20%"}, {"frequency_cm-1": 273, "symmetry": "B1 (∥ a)", "relative_intensity": 4, "raman_active": true, "kinetic_energy": "F 69%, Nb 18%"}, {"frequency_cm-1": 274, "symmetry": "A2", "relative_intensity": null, "raman_active": true, "kinetic_energy": "F 52%, O 26%, Nb 17%"}, {"frequency_cm-1": 281, "symmetry": "B1 (∥ a)", "relative_intensity": 0, "raman_active": true, "kinetic_energy": "F 52%, O 22%"}, {"frequency_cm-1": 282, "symmetry": "A2", "relative_intensity": null, "raman_active": true, "kinetic_energy": "F 63%, Nb 18%"}, {"frequency_cm-1": 282, "symmetry": "A1 (∥ c)", "relative_intensity": 0, "raman_active": true, "kinetic_energy": "F 59%, Nb 22%"}, {"frequency_cm-1": 284, "symmetry": "B2 (∥ b)", "relative_intensity": 1, "raman_active": true, "kinetic_energy": "F 73%, Nb 17%"}, {"frequency_cm-1": 285, "symmetry": "B2 (∥ b)", "relative_intensity": 14, "raman_active": true, "kinetic_energy": "F 52%, Na 19%"}, {"frequency_cm-1": 296, "symmetry": "B1 (∥ a)", "relative_intensity": 0, "raman_active": true, "kinetic_energy": "F 62%, Na 23%"}, {"frequency_cm-1": 300, "symmetry": "A1 (∥ c)", "relative_intensity": 1, "raman_active": true, "kinetic_energy": "F 62%, O 33%"}, {"frequency_cm-1": 306, "symmetry": "B1 (∥ a)", "relative_intensity": 2, "raman_active": true, "kinetic_energy": "F 61%, O 34%"}, {"frequency_cm-1": 308, "symmetry": "B2 (∥ b)", "relative_intensity": 0, "raman_active": true, "kinetic_energy": "F 54%, O 40%"}, {"frequency_cm-1": 308, "symmetry": "A2", "relative_intensity": null, "raman_active": true, "kinetic_energy": "F 53%, O 34%"}, {"frequency_cm-1": 321, "symmetry": "B2 (∥ b)", "relative_intensity": 2, "raman_active": true, "kinetic_energy": "F 78%"}, {"frequency_cm-1": 322, "symmetry": "A1 (∥ c)", "relative_intensity": 3, "raman_active": true, "kinetic_energy": "F 65%, O 20%"}, {"frequency_cm-1": 326, "symmetry": "B1 (∥ a)", "relative_intensity": 0, "raman_active": true, "kinetic_energy": "F 53%, O 31%"}, {"frequency_cm-1": 328, "symmetry": "A2", "relative_intensity": null, "raman_active": true, "kinetic_energy": "F 60%, O 31%"}, {"frequency_cm-1": 376, "symmetry": "A1 (∥ c)", "relative_intensity": 0, "raman_active": true, "kinetic_energy": "F 92%"}, {"frequency_cm-1": 379, "symmetry": "B1 (∥ a)", "relative_intensity": 27, "raman_active": true, "kinetic_energy": "F 91%"}, {"frequency_cm-1": 382, "symmetry": "A2", "relative_intensity": null, "raman_active": true, "kinetic_energy": "F 92%"}, {"frequency_cm-1": 404, "symmetry": "B2 (∥ b)", "relative_intensity": 15, "raman_active": true, "kinetic_energy": "F 88%"}, {"frequency_cm-1": 489, "symmetry": "A1 (∥ c)", "relative_intensity": 2, "raman_active": true, "kinetic_energy": "F 97%"}, {"frequency_cm-1": 492, "symmetry": "A2", "relative_intensity": null, "raman_active": true, "kinetic_energy": "F 95%"}, {"frequency_cm-1": 501, "symmetry": "B2 (∥ b)", "relative_intensity": 0, "raman_active": true, "kinetic_energy": "F 99%"}, {"frequency_cm-1": 503, "symmetry": "B1 (∥ a)", "relative_intensity": 18, "raman_active": true, "kinetic_energy": "F 92%"}, {"frequency_cm-1": 536, "symmetry": "A1 (∥ c)", "relative_intensity": 100, "raman_active": true, "kinetic_energy": "F 75%, Nb 24%"}, {"frequency_cm-1": 540, "symmetry": "A1 (∥ c)", "relative_intensity": 5, "raman_active": true, "kinetic_energy": "F 77%, Nb 23%"}, {"frequency_cm-1": 545, "symmetry": "B1 (∥ a)", "relative_intensity": 19, "raman_active": true, "kinetic_energy": "F 80%, Nb 19%"}, {"frequency_cm-1": 549, "symmetry": "A2", "relative_intensity": null, "raman_active": true, "kinetic_energy": "F 73%, Nb 26%"}, {"frequency_cm-1": 549, "symmetry": "B2 (∥ b)", "relative_intensity": 61, "raman_active": true, "kinetic_energy": "F 74%, Nb 26%"}, {"frequency_cm-1": 554, "symmetry": "B2 (∥ b)", "relative_intensity": 19, "raman_active": true, "kinetic_energy": "F 73%, Nb 26%"}, {"frequency_cm-1": 563, "symmetry": "A2", "relative_intensity": null, "raman_active": true, "kinetic_energy": "F 76%, Nb 23%"}, {"frequency_cm-1": 572, "symmetry": "B1 (∥ a)", "relative_intensity": 5, "raman_active": true, "kinetic_energy": "F 72%, Nb 28%"}, {"frequency_cm-1": 584, "symmetry": "A1 (∥ c)", "relative_intensity": 2, "raman_active": true, "kinetic_energy": "F 93%"}, {"frequency_cm-1": 588, "symmetry": "B2 (∥ b)", "relative_intensity": 9, "raman_active": true, "kinetic_energy": "F 93%"}, {"frequency_cm-1": 595, "symmetry": "B1 (∥ a)", "relative_intensity": 6, "raman_active": true, "kinetic_energy": "F 93%"}, {"frequency_cm-1": 602, "symmetry": "A2", "relative_intensity": null, "raman_active": true, "kinetic_energy": "F 94%"}, {"frequency_cm-1": 916, "symmetry": "A1 (∥ c)", "relative_intensity": 4, "raman_active": true, "kinetic_energy": "O 85%", "motion": "stretches Nb–O"}, {"frequency_cm-1": 922, "symmetry": "B1 (∥ a)", "relative_intensity": 77, "raman_active": true, "kinetic_energy": "O 86%", "motion": "stretches Nb–O"}, {"frequency_cm-1": 925, "symmetry": "B2 (∥ b)", "relative_intensity": 22, "raman_active": true, "kinetic_energy": "O 85%", "motion": "stretches Nb–O"}, {"frequency_cm-1": 955, "symmetry": "A2", "relative_intensity": null, "raman_active": true, "kinetic_energy": "O 85%", "motion": "stretches Nb–O"}]}, "ground_state": {"method": "r²SCAN", "program": "dft", "energy_above_hull_meV_per_atom": 4, "magnetic_order": "none"}, "notes_on_the_results": {"notes": ["The Born charges, as means over directions and each element's atoms, are 1.22 for K, 1.15 for Na, 4.49 for Nb, −1.42 for O and −1.09 for F. A line's dipole needn't follow from the mean Born charges, since their principal values run from −2.59 to −0.79 for O and from −1.95 to −0.56 for F."]}, "run_times": {"this_property": ["r²SCAN DFPT Γ-point phonons, permittivity and Born charges with their ground state (36 atoms, 16 k-points, further k-points of its own for the field's response): 7 s on one H100 GPU."]}}